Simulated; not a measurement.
{"formula": "La2CdCl8", "space_group": "C2/m", "property": "refractive index and optical absorption", "method": {"name": "r²SCAN+rVV10 by independent particles, moved to HSE06's gap, without excitons, local fields, phonons or spin–orbit coupling", "program": "dft", "known_error": "In our tests on 54 crystals with direct gaps over 1.2 eV, it missed the refractive index measured below the gap by 3% on average, while Abbe numbers were about a quarter too high, and absorption near the edge was often only half the measured."}, "notes": ["Local fields would lower the index and the absorption most for light polarised perpendicular to its layers. In our tests on four layered semiconductors, that index less the one within the layers was 0.2 to 0.6 too high, so a large birefringence may be half the real one, and a small one many times too small or of the wrong sign. r²SCAN+rVV10 misplaces the f levels of La, so the transitions from or to them are unreliable.", "The onsets rest on HSE06's gap, which is too narrow in such halides, and leave out excitons, which lower a real edge and so take back part of that error. In our tests on five, that gap lay from 1.5 eV under the measured edge of absorption to 0.3 above it.", "Coordinates of k are in the reciprocal axes of the conventional cell.", "The remaining notes are on the crystal's structure and ground state.", "The gap of a halide in r²SCAN+rVV10 is typically 25 to 35% too narrow, by our tests."], "values": {"refractive_index_at_long_wavelengths": 1.86, "electronic_permittivity": 3.46, "refractive_index_at_589_nm": 1.89, "refractive_index_at_589_nm_by_polarisation": {"at 33° from c": 1.84, "at 35° from a": 1.9, "along b": 1.94}, "birefringence_at_long_wavelengths": 0.094, "birefringence_at_589_nm": 0.101, "abbe_number": 36, "onset_of_direct_absorption_at_1_per_μm_eV": 5.35, "onset_above_band_gap_eV": 0.18, "onset_of_direct_absorption_at_10_per_μm_eV": 5.63, "direct_absorption_at_589_nm_per_μm": 0, "efficiency_of_an_ideal_solar_cell_0.5_μm_thick_by_direct_absorption_percent": 0.0}, "structure": {"cell": {"a": 19.907, "b": 4.072, "c": 7.232, "beta": 92.22}, "sites": [["La", "4i", 0.3419, 0, 0.6782], ["Cd", "2a", 0, 0, 0], ["Cl", "4i", 0.1044, 0, 0.5297], ["Cl", "4i", 0.133, 0, 0.0296], ["Cl", "4i", 0.264, 0, 0.3118], ["Cl", "4i", 0.4889, 0, 0.766]], "relaxed_in": "r²SCAN+rVV10", "starting_structure": "a calculated one from the Alexandria database"}, "ground_state": {"method": "r²SCAN+rVV10", "program": "dft", "energy_above_hull_meV_per_atom": 55, "magnetic_order": "none"}, "notes_on_the_results": {"notes": ["Every transition is moved up by 1.04 eV, which makes the least direct gap 5.31 eV, as in HSE06. The band gap in HSE06 is 5.17 eV, and without phonons nothing is absorbed between the two.", "The transition across r²SCAN+rVV10's least direct gap, at a point near k = (0.56, 0.18, −0.08), is weak: its Kane energy 2|p|²/m is 0.02 eV, as a mean over polarisations. The first transition at that point whose mean Kane energy is 1 eV or more lies 1.93 eV higher.", "Some polarisation reaches 1 per μm at 5.32 eV, and at 5.49 eV all of them do, a spread of 0.17 eV. The first polarisation lies along c and the last at 41° from a, 48° apart.", "Up to 12 eV, the mean ε₂, smoothed by 0.1 eV, has a peak of 6.6 at 9.0 eV."]}, "run_times": {"this_property": ["HSE06 single point with band energies (11 atoms, 25 k-points, bands at 7 k-points): 16 s on 16 vCPUs (Intel Xeon).", "r²SCAN+rVV10 single point with independent-particle optics (11 atoms, 60 k-points, 30-point k-mesh for the optics, 126 bands, k·p interpolation between the k-points): 72 s on 4 vCPUs (Intel Xeon).", "r²SCAN+rVV10 single point with independent-particle optics (11 atoms, 60 k-points, 1 k-point for the optics, 51 empty bands): 46 s on 4 vCPUs (Intel Xeon).", "Together these used 12 vCPU-minutes."]}}